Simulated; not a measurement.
{"formula": "Na2Dy2B2TeO10", "space_group": "P2_1/c", "property": "elastic stiffness", "method": {"name": "r²SCAN, from the stresses under strains of about 1% with the atoms relaxed, at 0 K", "program": "our DFT code", "known_error": "In our tests of r²SCAN on semiconductors and insulators without moments, the bulk modulus was typically 6% from the measured one (167 crystals), and the shear modulus 4%, mostly too high (57)."}, "notes": ["The constants are the independent ones, in Voigt's notation, with x along a and y in the plane of a and b.", "The first three moduli are a polycrystal's, as Hill's means of Reuss's and Voigt's bounds, and they give the sound speeds and the Debye temperature. The hydrostatic bulk modulus is a single crystal's, in the limit of zero pressure. The minimum conductivity is Cahill's estimate of what vibrations alone would carry in the same solid fully disordered, at high temperature, and isn't the crystal's.", "An elastically stable crystal can still have unstable vibrations.", "With 4f held in the core, any softening from those electrons' order or their response to a strain is left out. In our tests on 19 such crystals of trivalent lanthanides, eight of them elements, the bulk modulus was typically 4% from the measured one.", "The values leave out spin–orbit coupling.", "The remaining notes are on the crystal's structure and ground state.", "Dy is calculated as trivalent, with its 4f electrons held in the core, so their moment and levels are left out. Its PAW file is pslibrary's, regenerated with an added f projector that was set by agreement with VASP.", "The gap in r²SCAN is usually too narrow, but the 4f levels that are left out, above all Pr's and Tb's, can really lie inside a wide gap, and make the real one narrower still.", "The ground state's values with spin–orbit coupling are our DFT code's without it, plus the changes that VASP finds in r²SCAN, since our DFT code can't add it with our PAW files that hold 4f electrons in the core."], "values": {"bulk_modulus_GPa": 110, "shear_modulus_GPa": 48.3, "young_modulus_GPa": 126, "poisson_ratio": 0.31, "elastically_stable": true, "elastic_constants_GPa": {"C11": 167, "C12": 86.5, "C13": 65.1, "C22": 196, "C23": 67.6, "C33": 203, "C44": 49.0, "C55": 42.8, "C66": 48.3, "C15": -3.5, "C25": 8.7, "C35": -36.1, "C46": 2.8}, "density_g_per_cm3": 5.52, "hydrostatic_bulk_modulus_GPa": 108, "bulk_modulus_bounds_GPa": [108, 112], "shear_modulus_bounds_GPa": [45.4, 51.1], "universal_anisotropy_index": 0.67, "bulk_over_shear_modulus": 2.27, "young_moduli_along_x_y_z_GPa": [122, 136, 137], "linear_compressibilities_along_x_y_z_per_TPa": [3.51, 2.19, 3.58], "longitudinal_sound_speed_km_per_s": 5.61, "transverse_sound_speed_km_per_s": 2.96, "mean_sound_speed_km_per_s": 3.31, "debye_temperature_K": 429, "minimum_lattice_thermal_conductivity_W_per_m_K": 1.2}, "structure": {"cell": {"a": 6.29, "b": 9.949, "c": 6.735, "beta": 103.93}, "sites": [["Na", "4e", 0.412, 0.11, 0.832], ["Dy", "4e", 0.1261, 0.6672, 0.0224], ["B", "4e", 0.337, 0.0997, 0.3708], ["Te", "2a", 0, 0, 0], ["O", "4e", 0.0089, 0.1493, 0.8235], ["O", "4e", 0.1589, 0.6162, 0.3636], ["O", "4e", 0.2005, 0.0605, 0.4903], ["O", "4e", 0.2914, 0.0591, 0.1631], ["O", "4e", 0.4825, 0.6745, 0.0587]], "relaxed_in": "r²SCAN", "starting_structure": "a calculated one from the Materials Project"}, "ground_state": {"method": "r²SCAN", "program": "our DFT code", "energy_above_hull_meV_per_atom": 0, "magnetic_order_without_4f_moments": "none"}, "run_times": {"this_property": ["Our DFT code, r²SCAN relaxation in a fixed cell for the elastic constants, 9 runs (34 atoms, 48 k-points): from 37 s (3 steps) to 84 s (6 steps) on 16 vCPUs (Intel Xeon), summing to 8.0 min."]}}